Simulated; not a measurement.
{"film": "amorphous SiOCN with 11% H", "guest": "In", "method": "Plane-wave PAW DFT in our DFT code, at Γ, in fixed periodic cells with one added atom of the guest. Many starts were proposed by a learned potential, and r²SCAN found every structure here, with a cutoff of 330 eV, coarse grids and a held total spin. Energies are single points at those structures, with a free spin and the program's search for lower electronic states, in r²SCAN, r²SCAN+rVV10 and PBEsol at 570 eV, and in HSE06 and DD-PBE0 at 510 eV. (The cutoffs are smooth, and the program's warnings quote their upper ends, 10% higher.) Another method may prefer another site, spin or path than r²SCAN's. DD-PBE0 is PBE0 with 1/ε∞ of exact exchange, here 0.36. A full shell with a wide gap was tested for a magnetic state only in r²SCAN. There is no spin–orbit coupling, and no thermal or zero-point term. A cell's highest filled and lowest empty Kohn–Sham levels are given where they lie at the guest, shifted for its images, which can put them outside the gap.", "cells": "The film is modelled by 5 periodic cells, with no surface, which were chosen from 12 for a low energy and a wide gap. Each was built from chosen groups, with no dangling bond, by Wooten, Winer and Weaire's bond switching on our own rough springs, at a chosen 2.25 g/cm³, so its chemistry is assumed, and a deposited film has more defects. The learned potential PET-MAD-S 1.6 then relaxed each, with or without a brief anneal, and kept whichever of 40 or more local disturbances lowered it, and r²SCAN+rVV10 relaxed it to zero stress. This record uses 3 of them.", "check_against_measurements": "We found no measured energy of solution or charge level to check these against. Ten ions' bonds in silica, two silicate glasses and As₂Se₃ were a mean of 3.7% from those in X-ray absorption, and mostly too long, which missed our mark of 3%. The measured ions have compensating charges nearby, which these lack, and six are in a glass of another composition.", "known_errors": "Cells scatter by a median 0.14 eV, and in 10 trials another seed's first search moved the stablest energy by a mean of 0.15 eV (each about 6% of a typical one), and at worst by 0.65 eV. In cells four times as large, 9 energies at charge +1 moved by a mean of 0.02 eV (about 1%), 16 at +2 by 0.10 eV (2%), and 10 at higher charges by 0.25 eV (5%), and at worst by 0.53 eV. About a tenth of charged sites have a potential that is centred away from the guest, and can be further off. VASP's r²SCAN, at the same structures, differed from 21 energies of solution by a mean of 0.04 eV (1.5%). A search twice as hard found a site over 0.1 eV lower for 16 of 81 charges, and ended that much higher for 3. Real films have rarer and deeper sites, and other defects, than a few small cells do, and their density may differ.", "film_alone": {"atoms_in_a_cell": {"Si": 40, "O": 40, "N": 18, "C": 10, "H": 14}, "density_g_per_cm3": 2.35, "r²SCAN_permittivity_at_Γ_as_a_median_of_three_cells": {"static": 4.79, "optical": 2.75}, "gap_at_Γ_eV": {"r²SCAN": 4.75, "r²SCAN+rVV10": 4.66, "PBEsol": 4.15, "HSE06": 5.63, "DD-PBE0": 7.36}}, "definitions": "An energy of solution is that of moving one atom from its own crystal (tetragonal In, relaxed in each semilocal method on a dense mesh), or from the vacuum, to the lowest site found in a cell. Any electrons go to or from the middle of that method's gap. A real contact sets another Fermi level, and each eV higher adds the charge × 1 eV, so a negative energy needn't mean that the metal dissolves. A charge is the whole cell's, and needn't be the guest's oxidation state. Its images are corrected by Kumagai and Oba's scheme. Charges from 0 to +3 were tried. A learned potential relaxed over 100 starts in a cell, in its voids and its bonds, and at each charge r²SCAN relaxed the lowest few and some others. In cell 1 r²SCAN also started from low sites found there for Tl. In cell 3 r²SCAN also started from low sites found there for Tl. The guest replaces no atom, so a slow reaction with the film could end lower. A charge has values only if r²SCAN leaves no loose electron, hole or spin in the film in at least half of the cells, though the film's own bonds may take up or give a pair of electrons. A level under 0 or over the gap lies in a band. Two of the film's atoms count as bonded up to 0.33 Å over their covalent radii's sum, unless both are Si, Ge, B or P and they share two or more N, O or C neighbours. A bond is listed as broken or made only if their distance also changes by over 0.5 Å, and a metal's contacts with metals, Si or Ge aren't listed.", "stablest_charge_at_mid-gap": {"r²SCAN": "+1", "r²SCAN+rVV10": "+1", "PBEsol": "+1", "HSE06": "+1", "DD-PBE0": "+1"}, "its_mean_energy_of_solution_eV": {"from_its_crystal": {"r²SCAN": 0.85, "r²SCAN+rVV10": 0.69, "PBEsol": 0.98}, "from_the_free_atom": {"r²SCAN": -1.55, "r²SCAN+rVV10": -1.95, "PBEsol": -1.74, "HSE06": -1.52, "DD-PBE0": -1.68}}, "references'_moments_μB": {"the_free_atom": 1.0}, "mean_charge_levels_over_the_valence_edge_eV": {"r²SCAN": {"+3/+2": -0.56, "+2/+1": -0.49, "+1/0": 3.06}, "r²SCAN+rVV10": {"+3/+2": -0.56, "+2/+1": -0.49, "+1/0": 3.05}, "PBEsol": {"+3/+1": -0.59, "+1/0": 2.9}, "HSE06": {"+3/+1": 0.17, "+1/0": 3.75}, "DD-PBE0": {"+3/+1": 1.07, "+1/0": 4.74}}, "methods_agree_on": {"the_stablest_charge": true, "the_sign_from_its_crystal": true, "the_sign_from_the_free_atom": true}, "by_charge": {"0": {"mean_from_its_crystal_eV": {"r²SCAN": 1.54, "r²SCAN+rVV10": 1.42, "PBEsol": 1.81}, "mean_from_the_free_atom_eV": {"r²SCAN": -0.86, "r²SCAN+rVV10": -1.23, "PBEsol": -0.92, "HSE06": -0.58, "DD-PBE0": -0.63}, "r²SCAN_lowest_sites": {"cell 1": {"from_its_crystal_eV": 1.89, "film's_bonds_changed": "none", "neighbours_Å": "O 2.57", "guest's_Bader_charge_e": 0.38, "cell's_moment_μB": 1.0, "guest's_Hirshfeld_moment_μB": 0.46, "atoms_within_3.6_Å_of_the_guest_xyz": "O 1.69 -1.82 0.68; Si 2.04 -0.92 2.09; N 1.24 2.66 -1.23; O -1.26 2.86 -0.82; O -1.82 -0.16 2.71; H -2.86 -1.24 -1.44; Si -0.25 2.73 -2.13; H -0.02 0.61 -3.44; H 2.68 1.52 1.83"}, "cell 2": {"from_its_crystal_eV": 1.9, "film's_bonds_changed": "none", "neighbours_Å": "none (the nearest is N at 2.93)", "guest's_Bader_charge_e": 0.15, "cell's_moment_μB": 1.0, "guest's_Hirshfeld_moment_μB": 0.64, "highest_filled_level": {"over_the_film's_valence_edge_eV": 3.15, "share_on_the_guest": 0.55}, "lowest_empty_level": {"over_the_film's_valence_edge_eV": 4.25, "share_on_the_guest": 0.53}, "atoms_within_3.6_Å_of_the_guest_xyz": "N 0.19 -0.13 2.93; H 1.70 -2.08 -1.46; H -1.48 -0.28 -2.68; O 3.24 -0.62 -0.07; H 1.59 -2.61 1.28; O -2.86 1.95 -0.59"}, "cell 3": {"from_its_crystal_eV": 0.83, "film's_bonds_changed": {"broken": {"Si–C": 1}}, "neighbours_Å": "C 2.19, Si 2.64", "guest's_Bader_charge_e": 0.68, "cell's_moment_μB": 1.0, "guest's_Hirshfeld_moment_μB": 0.55, "highest_filled_level": {"over_the_film's_valence_edge_eV": 2.08, "share_on_the_guest": 0.47}, "lowest_empty_level": {"over_the_film's_valence_edge_eV": 3.53, "share_on_the_guest": 0.46}, "atoms_within_3.6_Å_of_the_guest_xyz": "C -0.22 -0.06 -2.18; Si -0.41 2.31 1.21; H -0.85 0.80 -2.41; H -0.70 -0.98 -2.51; O -2.45 -1.38 1.21; O 2.61 0.19 -1.82; Si 1.40 0.17 -2.95; O -0.23 1.82 2.80; H 0.25 -2.76 2.03; O -2.16 2.36 -1.43"}}}, "+1": {"mean_from_its_crystal_eV": {"r²SCAN": 0.85, "r²SCAN+rVV10": 0.69, "PBEsol": 0.98}, "mean_from_the_free_atom_eV": {"r²SCAN": -1.55, "r²SCAN+rVV10": -1.95, "PBEsol": -1.74, "HSE06": -1.52, "DD-PBE0": -1.68}, "r²SCAN_lowest_sites": {"cell 1": {"from_its_crystal_eV": 1.07, "charge_correction_in_that_eV": 0.35, "film's_bonds_changed": "none", "neighbours_Å": "O 2.58, O 2.66", "guest's_Bader_charge_e": 0.89, "cell's_moment_μB": 0, "lowest_empty_level": {"over_the_film's_valence_edge_eV": 3.82, "share_on_the_guest": 0.45}, "atoms_within_3.6_Å_of_the_guest_xyz": "O -0.02 2.58 0.07; O -0.06 1.16 2.40; O -2.10 1.54 -0.80; O 2.77 0.44 -0.89; H -1.17 -2.62 0.71; O 1.19 -0.20 -2.90; H -2.53 -1.58 1.19; Si -1.43 3.02 -0.65; C -1.94 -2.46 1.47; Si 2.34 0.83 -2.44; O 2.08 2.44 1.41; Si 1.46 1.76 2.77"}, "cell 2": {"from_its_crystal_eV": 0.91, "charge_correction_in_that_eV": 0.35, "film's_bonds_changed": "none", "neighbours_Å": "none (the nearest is O at 2.70)", "guest's_Bader_charge_e": 0.88, "cell's_moment_μB": 0, "lowest_empty_level": {"over_the_film's_valence_edge_eV": 3.22, "share_on_the_guest": 0.57}, "atoms_within_3.6_Å_of_the_guest_xyz": "O 2.62 -0.66 -0.09; O 0.34 2.80 -0.68; N -0.86 -2.39 -1.52; O -2.10 2.18 -0.70; O -3.01 0.38 0.97; O -0.79 -0.26 -3.25; O 1.64 -1.83 -2.39; Si 0.80 -2.97 -1.56; Si -1.04 3.00 -1.61; N 1.64 -3.18 -0.10"}, "cell 3": {"from_its_crystal_eV": 0.57, "charge_correction_in_that_eV": 0.35, "film's_bonds_changed": {"broken": {"Si–C": 1}}, "neighbours_Å": "C 2.09, O 2.37, Si 2.49", "guest's_Bader_charge_e": 0.97, "cell's_moment_μB": 0, "lowest_empty_level": {"over_the_film's_valence_edge_eV": 3.14, "share_on_the_guest": 0.51}, "atoms_within_3.6_Å_of_the_guest_xyz": "C 0.38 -1.15 -1.70; O -1.62 1.49 -0.89; Si 0.04 1.70 1.82; H 0.46 -2.20 -1.42; H -0.44 -1.06 -2.41; O -1.40 2.42 1.57; Si 1.98 -0.69 -2.50; O -3.21 -0.43 -0.58; O 0.95 2.91 1.24; O -1.91 -2.19 1.67; Si -2.85 0.68 -1.70; O 0.27 1.02 3.28; O -2.29 0.17 2.60; Si -2.34 2.59 0.24; O 3.16 -0.66 -1.35"}}}, "+2": {"mean_from_its_crystal_eV": {"r²SCAN": 3.72, "r²SCAN+rVV10": 3.52, "PBEsol": 3.79}, "mean_from_the_free_atom_eV": {"r²SCAN": 1.32, "r²SCAN+rVV10": 0.87, "PBEsol": 1.07, "HSE06": 1.25, "DD-PBE0": 1.0}, "r²SCAN_lowest_sites": {"cell 1": {"from_its_crystal_eV": 4.11, "charge_correction_in_that_eV": 1.28, "film's_bonds_changed": "none", "neighbours_Å": "O 2.31, N 2.49, O 2.54, O 2.56", "guest's_Bader_charge_e": 1.4, "cell's_moment_μB": 1.0, "guest's_Hirshfeld_moment_μB": 0.55, "lowest_empty_level": {"over_the_film's_valence_edge_eV": -0.4, "share_on_the_guest": 0.52}, "atoms_within_3.6_Å_of_the_guest_xyz": "O -0.12 -0.21 2.30; N 0.17 -2.35 -0.82; O -2.43 -0.58 -0.46; O 1.64 -1.58 1.15; O 0.65 2.54 0.57; H -0.61 -2.66 -0.22; N -0.22 -0.55 -3.16; Si 1.12 -1.35 2.70; Si 1.75 -2.73 -0.06; Si -0.31 -2.23 -2.53; O 3.05 1.56 0.47; Si -3.19 -1.35 0.83"}, "cell 2": {"from_its_crystal_eV": 3.83, "charge_correction_in_that_eV": 1.2, "film's_bonds_changed": {"broken": {"Si–C": 1}, "made": {"Si–O": 1}}, "neighbours_Å": "C 2.43, N 2.44, O 2.57", "guest's_Bader_charge_e": 1.1, "cell's_moment_μB": 1.0, "guest's_Hirshfeld_moment_μB": 0.42, "highest_filled_level": {"over_the_film's_valence_edge_eV": -1.24, "share_on_the_guest": 0.35}, "lowest_empty_level": {"over_the_film's_valence_edge_eV": -0.11, "share_on_the_guest": 0.37}, "atoms_within_3.6_Å_of_the_guest_xyz": "C 1.81 0.06 -1.62; N 0.37 -2.23 -0.90; O -0.10 -0.53 2.51; H -2.05 1.04 1.32; O -0.69 -0.55 -2.74; Si 2.12 -1.68 -1.01; O 1.28 2.53 -0.70; H -1.45 2.50 -0.53; Si 0.60 0.42 -2.93; O 2.65 -1.45 0.51; H -1.09 2.47 1.75; C -1.78 1.71 2.15; Si -0.37 -2.14 -2.50; Si 2.62 1.67 -1.16; O -0.45 -2.98 1.60; H 2.09 0.33 2.72; O 0.08 1.93 -2.93; Si -0.95 0.63 3.38; Si 0.07 -2.15 2.87; Si 0.01 -3.59 0.16"}, "cell 3": {"from_its_crystal_eV": 3.22, "charge_correction_in_that_eV": 1.17, "film's_bonds_changed": {"broken": {"Si–C": 1}, "made": {"Si–N": 1}}, "neighbours_Å": "N 2.45", "guest's_Bader_charge_e": 0.86, "cell's_moment_μB": 1.0, "atoms_within_3.6_Å_of_the_guest_xyz": "N 0.78 2.30 0.32; H 1.08 -2.03 -1.41; H 0.69 2.31 1.34; H 0.04 1.27 -2.54; O -2.77 -0.12 -0.79; H -0.65 -2.82 0.51; O 2.94 -0.59 -0.70; O -1.85 2.49 -0.45; Si -0.52 3.38 -0.17; O -2.18 -1.12 2.42; H -0.36 1.41 3.27"}}}, "+3": {"mean_from_its_crystal_eV": {"r²SCAN": 6.65, "r²SCAN+rVV10": 6.41, "PBEsol": 6.32}, "mean_from_the_free_atom_eV": {"r²SCAN": 4.25, "r²SCAN+rVV10": 3.77, "PBEsol": 3.6, "HSE06": 3.78, "DD-PBE0": 3.53}, "r²SCAN_lowest_sites": {"cell 1": {"from_its_crystal_eV": 6.82, "charge_correction_in_that_eV": 2.25, "film's_bonds_changed": {"broken": {"Si–N": 1, "Si–C": 1}, "made": {"Si–N": 1, "Si–O": 1, "C–N": 1}}, "neighbours_Å": "none (the nearest is O at 2.80)", "guest's_Bader_charge_e": 0.9, "cell's_moment_μB": 0, "lowest_empty_level": {"over_the_film's_valence_edge_eV": 2.55, "share_on_the_guest": 0.58}, "atoms_within_3.6_Å_of_the_guest_xyz": "O 2.30 1.51 -0.55; O -1.68 -1.36 -1.98; N -2.89 0.77 0.71; O 0.06 3.02 -0.87; H -3.02 0.05 1.42; N 0.19 0.31 -3.40; O -1.66 1.81 -2.41; Si -0.59 -1.21 -3.20; H -3.38 -0.66 -0.74; Si 1.69 2.98 -0.91"}, "cell 2": {"from_its_crystal_eV": 7.15, "charge_correction_in_that_eV": 2.81, "film's_bonds_changed": {"broken": {"Si–C": 1}, "made": {"Si–O": 1}}, "neighbours_Å": "O 2.17, C 2.28, N 2.37, O 2.51, Si 2.68", "guest's_Bader_charge_e": 1.54, "cell's_moment_μB": 0, "lowest_empty_level": {"over_the_film's_valence_edge_eV": -1.02, "share_on_the_guest": 0.37}, "atoms_within_3.6_Å_of_the_guest_xyz": "O -0.55 -0.45 2.06; C 1.33 0.21 -1.85; N -0.08 -2.08 -1.15; O 2.14 -1.29 0.23; Si 1.70 -1.59 -1.33; H -2.43 1.15 0.89; O 0.83 2.66 -0.99; H 1.65 0.40 2.50; Si 2.19 1.84 -1.45; O -1.16 -0.40 -3.01; Si 0.12 0.56 -3.21; H -1.49 2.60 1.35; H 2.51 1.55 1.47; C -2.15 1.81 1.72; Si -0.37 -2.09 2.56; H -1.91 2.61 -0.88; O -0.89 -2.96 1.31; Si -1.37 0.76 3.02; C 2.64 0.72 2.16; Si -0.84 -1.98 -2.77; Si -0.43 -3.51 -0.16"}, "cell 3": {"from_its_crystal_eV": 5.98, "charge_correction_in_that_eV": 2.55, "film's_bonds_changed": {"broken": {"Si–O": 1, "C–H": 1}, "made": {"Si–O": 1, "C–O": 1, "N–H": 1}}, "neighbours_Å": "O 2.62", "guest's_Bader_charge_e": 0.91, "cell's_moment_μB": 0, "lowest_empty_level": {"over_the_film's_valence_edge_eV": 2.1, "share_on_the_guest": 0.62}, "atoms_within_3.6_Å_of_the_guest_xyz": "O -0.48 0.73 -2.47; O 2.48 -1.07 -0.19; O 0.26 -1.63 -2.59; O 1.41 -2.23 1.85; O 3.01 1.08 1.16; Si -0.79 -0.63 -3.35; Si 2.36 -2.54 0.56; Si 3.52 0.23 -0.16"}}}}, "doubts": ["Some of these results are doubtful; see the notes after them."], "notes_on_the_results": {"doubts": ["At charge +2 in cell 3, in r²SCAN, r²SCAN+rVV10 and PBEsol, a hole lies in the film, or in a new bond between its anions.", "At charge +2 in cell 3, in HSE06 and DD-PBE0, much of the spin lies in the film, away from the guest."]}, "run_times": ["the guest's starting places, by geometry alone, 3 runs: 13 to 15 s each on 4 vCPUs (Intel Xeon).", "relaxations with a learned potential, and not DFT, 24 runs (123 atoms): 5 to 29 s each on one shared H100.", "relaxations at each charge, in r²SCAN at the searches' cutoff, in our DFT code, 3 runs (123 atoms): 1,286 to 2,429 s each on 8 vCPUs (AMD EPYC 9755).", "relaxations at each charge, in r²SCAN at the searches' cutoff, in our DFT code, 8 runs (123 atoms): 53 to 615 s each on 4 vCPUs (AMD EPYC 9755).", "relaxations of the film with the guest taken out, in r²SCAN at the searches' cutoff, in our DFT code, 5 runs (122 atoms): 238 to 1,291 s each on 4 vCPUs (AMD EPYC, AMD EPYC 9755).", "single points in r²SCAN, with the search for lower states, in our DFT code, 5 runs (122 atoms): 67 to 154 s each on 8 vCPUs (AMD EPYC, AMD EPYC 9755).", "single points in r²SCAN, then r²SCAN+rVV10, then PBEsol, with the search for lower states, in our DFT code, 15 runs (122 to 123 atoms): 45 to 355 s each on 8 vCPUs (AMD EPYC, AMD EPYC 9755, Intel Xeon).", "single points in HSE06, then DD-PBE0, with the search for lower states, in our DFT code, 3 runs (122 atoms): 16 to 19 s each on one H200.", "single points in HSE06, then DD-PBE0, with the search for lower states, in our DFT code, 12 runs (123 atoms): 16 to 49 s each on one H100.", "the free atom in r²SCAN, in our DFT code (1 atoms): 252 s on 8 vCPUs (AMD EPYC).", "the free atom in r²SCAN+rVV10, in our DFT code (1 atoms): 210 s on 8 vCPUs (AMD EPYC).", "the free atom in PBEsol, in our DFT code (1 atoms): 164 s on 8 vCPUs (AMD EPYC).", "the free atom in HSE06, in our DFT code (1 atoms): 143 s on 8 vCPUs (AMD EPYC).", "the free atom in DD-PBE0, in our DFT code (1 atoms): 162 s on 8 vCPUs (AMD EPYC).", "the guest's own crystal, relaxed in r²SCAN, in our DFT code (1 atoms): 46 s on 8 vCPUs (AMD EPYC).", "the guest's own crystal, relaxed in r²SCAN+rVV10, in our DFT code (1 atoms): 32 s on 8 vCPUs (AMD EPYC).", "the guest's own crystal, relaxed in PBEsol, in our DFT code (1 atoms): 26 s on 8 vCPUs (AMD EPYC)."]}